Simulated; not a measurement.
{"defect": "a vacancy of O", "passivant": "2 H", "place": "6.3 Å into the amorphous InGaZnO₄ from interface 2, amorphous InGaZnO₄ over amorphous SiO₂", "stack": "amorphous SiO₂ on amorphous InGaZnO₄", "series": ["the passivants of one O vacancy (at O192, a vacancy of O) in a stack of amorphous SiO₂ on amorphous InGaZnO₄, by the passivant", "2 H at the O vacancy of amorphous InGaZnO₄ in a stack of amorphous SiO₂ on amorphous InGaZnO₄, by its depth at interface 2, amorphous InGaZnO₄ over amorphous SiO₂"], "model": "The clean cell has 245 atoms and is 11.0 × 11.0 Å in the plane. It repeats 14 Å of amorphous InGaZnO₄ and 12 Å of amorphous SiO₂, with no vacuum. The periodic stack has 14 Å of amorphous InGaZnO₄ and 12 Å of amorphous SiO₂, with two abrupt interfaces and no hydrogen. Both glasses were melted and quenched together, with walls to keep their cations from mixing, on the learned potential NEP89, and then annealed on the learned potential PET-MAD, while a restraint kept the layers from polarising along the normal. This one was chosen from 8 that r²SCAN relaxed, by their energies, gaps, built-in fields and odd coordinations. r²SCAN aged it by keeping whichever of 644 local disturbances lowered it, and relaxed its atoms and its period at a fixed area. The disorder of so small a cell leaves a built-in field of about 0.6 V/nm in the amorphous SiO₂, in r²SCAN. It is one model of many possible local structures.", "method": "Plane-wave PAW DFT in our DFT code, with waves that fade out about a cutoff of 510 eV and end at 561, the one k-point (¼, ¼, ¼) and 0.01 eV of Gaussian smearing. The meta-GGA r²SCAN and the screened hybrid HSE06 each relaxed all the atoms, at a fixed lattice. The learned potential PET-MAD, which knows no charge, relaxed 58 starts of the bare defect and 58 with the passivant, and proposed their forms. Rough neutral single points, and then the relaxed states' orbitals, suggested which charges could be stable with the Fermi level between about -0.3 and 2.9 eV on HSE06's scale below. No charge past ±4 was tried, nor past ±2 in a cell that differs from the clean one only by an O atom or an added H. r²SCAN relaxed the likeliest forms, and any that were built by rule, with the charge +2, +1 or 0 when bare and +4, +3, +2, +1 or 0 with the passivant. In each charge that the bare defect or the passivated one held, it also relaxed any new form among the lowest two that another learned potential found from those forms and 32 or more distortions. For the bare and the passivated defect that search had two rounds, whose starts and forms are counted together, repeats included. The second had more and other distortions, and handed up to twice as many forms to r²SCAN. In the end, in the model of the images, one Gaussian and its dipole were replaced, unless that gave a lower energy, by three Gaussian charges of either sign, at the defect's centre and 4 Å above and below it, which add up to its own and are fitted to the far atoms' potential. The forms were then ranked again. HSE06 relaxed the lowest of them, and further starts. Each charge's lowest state was then solved again with a free spin and a search for lower electronic states. A charge counts only if it stays at the defect, and its periodic images are removed by this study's own solution of Komsa and Pasquarello's model for layered dielectrics. The single points are only of the charges that HSE06 holds. So small a cell can't show a shallow level. A layer's band edges are calculated apart, in the same functional on a k-mesh, and lined up by the potential at its inner atoms. They are the bulk material's, and lack a thin layer's confinement, though a monolayer's are those of the lone sheet. A crystal's have r²SCAN's shift from spin–orbit coupling, which nothing else has, and a glass's lie in the tails of its bands. No energy has vibrations or temperature.", "known_errors": "Against 10 measured activation energies of H₂'s reaction with dangling bonds and of the H's loss, with zero-point terms, HSE06 was 0.35 eV off on average (16% of their size). That missed our marks, but beat predicting no change between like cases. The others' mean misses were: HISS 0.36 eV (17%), r²SCAN 0.39 eV (18%). At the Si and Ge of a channel, its barriers counted from H₂ in the gas were on average 0.33 eV too low (21%), and its energies to free an H atom 0.48 eV too high (18%). Some of the measured barriers count from H₂ dissolved in the oxide, which could move that first error by 0.1 eV (6%) either way. Those are all in Si, SiGe, SiC or SiO₂, and no other material's, passivant's or step's energy was checked. r²SCAN's anharmonic X–H stretches were on average 2.6% from 12 measured ones, some of them on free surfaces. That failed our check, as it did no better between like cases than predicting no change. Against 10 measured levels of dangling bonds at Si and SiC under SiO₂, HSE06 was 0.58 eV off on average (28% of the gap). That failed our check, as it did no better between like cases than predicting no change. On Si its +1/0 levels were on average 0.31 eV too low (28%), and its 0/−1 levels 0.13 eV too high (12%). On SiC those of a C adatom over a second-layer C, which may not be the measured centre, were 2.01 eV too high (62%). Against 46 measured levels of main-group defects in bulk crystals, placed in the middle of such stacks' channels, HSE06 gave a value for 43, and was 0.13 eV off on average (7% of the gap). That missed our marks, but beat predicting no change between like cases. Against 24 measured levels of transition metals placed likewise, HSE06 was 0.18 eV off on average (13% of the gap). That passed our check. Against 9 measured levels in insulators, which are less surely assigned, HSE06 gave a value for 7, and was 0.54 eV off on average (8% of the insulator's calculated gap), mostly too low. That missed our marks, but beat predicting no change between like cases. Against 36 measured valence offsets at insulators, HSE06 was 0.73 eV off on average (36% of their size), mostly too low. That missed our marks, but beat predicting no change between like cases. HSE06's isotropic hyperfine couplings were a median of 22% from 9 measured ones. That missed our marks, but beat predicting no change between like cases. This stack's HSE06 barrier for holes from amorphous InGaZnO₄ into amorphous SiO₂, as a mean over its interfaces, is 0.81 eV (51%) under one laboratory's measurement. A 4×4 k-mesh moved r²SCAN's formation energies of seven defects by up to 0.03 eV (about 1%) in a stack on Si that is 12 Å wide, and a Si vacancy's by 0.18 eV (about 5%) in one of 11 Å. The search for forms had one round unless the method says two, and it can miss a lower one, above all in a glass. After one round, a harder search put some charge over 0.1 eV lower in r²SCAN in 18 of 70 random defects, by 0.55 eV on average (19% of those formation energies) and up to 1.3. After two, a third round did so in 8 of 50 others, by 0.47 eV on average (23% of those formation energies) and up to 1.0. A state with fewer than two unpaired electrons had our DFT code's light search for lower electronic states, and its standard one lowered none of 180 such states. In 139 defects, VASP's r²SCAN levels on the same structures differed by 0.02 eV on average (0.8% of the first layer's HSE06 gap). In 73 cases drawn at random, a wider search from another seed found a passivated form over 0.1 eV lower in r²SCAN for 21, by up to 3.44 eV (74% of its binding energy). In 69 cases, VASP's r²SCAN binding energy on the same structures differed by 0.03 eV on average (0.5%).", "notes": ["In HSE06's charge +4 the passivant has left the vacancy's neighbours, and bonds only to O196 and O242. That charge's energies and levels are those of the open vacancy with the passivant beside it.", "The lone interstitial: In HSE06's charge +1 it brings the new bonds Zn45–O140 and O225–H246.", "Bare: No vacancy was annealed. An ionic glass can close up around an ionised one, so charge +2 may reach lower forms, which would raise its levels. In two bulk cells of amorphous IGZO, anneals gained 0.5 to 0.9 eV, though much of that may have been the glass's own ageing.", "Bare: A level within about 1 eV of an edge of amorphous InGaZnO₄ may be that of a carrier which the glass traps by itself, beside the defect.", "Bare: At a level outside the gap of amorphous InGaZnO₄, one of the two charges would in time give its carrier to those bands. It stays at the defect here, since this thin cell's gap is wider or its own atoms hold it.", "With the passivant: In HSE06 these atoms have left their sites in the clean stack, by up to 1.9 Å: in charge +4, Zn46 and Zn58. The energies and levels of such a charge include that rearrangement.", "With the passivant: In HSE06's charge +2 the stack has rebonded well beyond the defect, and an atom over 5 Å away has moved by over 1 Å. Its energy and levels include that rearrangement.", "With the passivant: In HSE06 the far atoms' potential fits the model of charge +4 and +2 poorly, so its correction is less sure.", "With the passivant: A level within about 1 eV of an edge of amorphous InGaZnO₄ may be that of a carrier which the glass traps by itself, beside the defect.", "With the passivant: In charge +4 it lies 6.4 Å into the amorphous InGaZnO₄ from interface 1, amorphous InGaZnO₄ under amorphous SiO₂.", "With the passivant: In charge +2 it lies 4.9 Å into the amorphous InGaZnO₄ from interface 2, amorphous InGaZnO₄ over amorphous SiO₂."], "conventions": "Edges, levels and orbitals count from each functional's own valence edge of amorphous InGaZnO₄, where that layer comes nearest to the bare defect, though a lone interstitial inside that layer counts from the edge at its own place. A built-in field makes that edge vary with depth, which moves any energy that changes the charge. A binding energy is what it takes to remove the passivant, and a reaction energy is negative where passivation gives energy off. An energy at an edge or at mid-gap has the Fermi level there in amorphous InGaZnO₄, and each defect in its lowest held charge. Atoms keep their numbers in the clean stack, added ones follow those, and z runs across the layers. Each near atom is at its periodic image nearest the defect, so a bond may cross the cell's edge. An IAO charge is an atom's charge in our DFT code's intrinsic atomic orbitals.", "band_edges_eV": {"HSE06": {"amorphous InGaZnO₄": {"valence": 0.0, "conduction": 2.62}, "amorphous SiO₂": {"valence": -1.18, "conduction": 6.29}}, "HISS": {"amorphous InGaZnO₄": {"valence": 0.0, "conduction": 3.55}, "amorphous SiO₂": {"valence": -1.35, "conduction": 7.19}}, "TASK": {"amorphous InGaZnO₄": {"valence": 0.0, "conduction": 2.47}, "amorphous SiO₂": {"valence": -1.41, "conduction": 7.09}}, "r²SCAN": {"amorphous InGaZnO₄": {"valence": 0.0, "conduction": 1.51}, "amorphous SiO₂": {"valence": -1.21, "conduction": 5.15}}}, "binding_energy_eV": {"against 2 free H atoms": {"with both in charge +2": {"HSE06": 5.19, "HISS": 5.27, "r²SCAN": 5.27}, "at the valence edge": {"HSE06": 9.72, "HISS": 10.71, "r²SCAN": 7.91}, "at mid-gap": {"HSE06": 7.1, "HISS": 7.16, "r²SCAN": 6.4}, "at the conduction edge": {"HSE06": 5.19, "HISS": 5.27, "r²SCAN": 5.27}}, "against 2 separate atoms of interstitial H, as found at one place 6.0 Å into the amorphous InGaZnO₄": {"at the valence edge, where HSE06 gives that the charge +1": {"HSE06": -1.31, "r²SCAN": -1.33}, "at mid-gap, where HSE06 gives that the charge +1": {"HSE06": -1.31, "r²SCAN": -1.33}, "at the conduction edge, where HSE06 gives that the charge +1": {"HSE06": -0.59, "r²SCAN": -0.96}}}, "reaction_energy_at_mid-gap_eV": {"exchanging atoms with H₂ molecules": {"HSE06": -2.57, "HISS": -2.64, "r²SCAN": -1.73}}, "effect on the gap of amorphous InGaZnO₄": {"bare, it has the charge +2 across the gap, as a fixed charge or an ionised donor; with the passivant, it has a deep level in the gap, but in charge +4 the passivant has left the vacancy": ["HSE06", "HISS", "r²SCAN"], "bare, it has a deep level in the gap; with the passivant, it has a deep level in the gap, but in charge +4 the passivant has left the vacancy": ["TASK"]}, "lowest_held_charges_as_the_Fermi_level_rises_through_that_gap": {"bare": {"HSE06": ["+2"], "HISS": ["+2"], "TASK": ["+2", "0"], "r²SCAN": ["+2"]}, "passivated": {"HSE06": ["+4", "+2"], "HISS": ["+4", "+2"], "TASK": ["+4", "+2"], "r²SCAN": ["+4", "+2"]}}, "charge_transition_levels_eV": {"bare": {"+2/0": {"HSE06": 2.95, "HISS": 3.64, "TASK": 2.22, "r²SCAN": 2.02}}, "passivated": {"+4/+2": {"HSE06": 2.26, "HISS": 2.72, "TASK": 1.47, "r²SCAN": 1.32}}}, "agreement_of_the_functionals": {"spread_of_the_binding_energy_at_mid-gap": "0.76 eV, or 11% of HSE06's binding energy", "all_give_the_reaction_with_the_elements_one_sign": true}, "bare_at_mid-gap_in_HSE06": [{"charge": "+2", "net_spin_moment_mu_B": 0, "atoms": [{"atom": "Zn46", "bonds_angstrom": {"O242": 1.867, "O69": 1.91, "O227": 2.126}, "bond_angles_degrees": [91.3, 99.1, 159.2], "iao_charge": 1.52, "iao_charge_in_the_clean_stack": 1.52}, {"atom": "Zn58", "bonds_angstrom": {"O78": 1.938, "O221": 1.976, "O73": 2.074, "O83": 2.18}, "bond_angles_degrees": [97.4, 102.1, 107.5, 111.4, 111.9, 123.7], "iao_charge": 1.51, "iao_charge_in_the_clean_stack": 1.5}, {"atom": "In33", "bonds_angstrom": {"O218": 2.055, "O125": 2.068, "O111": 2.094, "O232": 2.124, "O115": 2.207}, "iao_charge": 1.24, "iao_charge_in_the_clean_stack": 1.21}, {"atom": "In27", "bonds_angstrom": {"O231": 2.17, "O121": 2.176, "O232": 2.178, "O89": 2.18, "O225": 2.22, "O221": 2.227}, "iao_charge": 1.17, "iao_charge_in_the_clean_stack": 1.17}, {"atom": "Ga6", "bonds_angstrom": {"O115": 1.886, "O81": 1.892, "O198": 1.903, "O204": 1.911}, "bond_angles_degrees": [91.7, 93.0, 102.2, 105.0, 109.7, 141.6], "iao_charge": 1.16, "iao_charge_in_the_clean_stack": 1.11}, {"atom": "O201", "bonds_angstrom": {"Ga12": 1.817, "Zn57": 1.941, "Zn51": 1.984}, "bond_angles_degrees": [87.7, 103.3, 104.8], "iao_charge": -1.09, "iao_charge_in_the_clean_stack": -1.05}, {"atom": "Ga9", "bonds_angstrom": {"O188": 1.845, "O79": 1.894, "O203": 1.945, "O231": 2.023, "O121": 2.137}, "iao_charge": 1.08, "iao_charge_in_the_clean_stack": 1.08}, {"atom": "O221", "bonds_angstrom": {"Ga5": 1.888, "Zn58": 1.976, "In27": 2.227}, "bond_angles_degrees": [110.5, 113.4, 134.4], "iao_charge": -0.98, "iao_charge_in_the_clean_stack": -0.92}], "distances_across_the_defect_angstrom": {"Zn46–Zn58": 3.4, "In33–In27": 3.6, "Zn58–In27": 3.88, "Zn46–In33": 4.24, "Zn46–In27": 4.4, "Zn58–In33": 4.84}, "new_bonds_angstrom": {"Ga9–O231": 2.02, "In26–O234": 2.46, "In32–O65": 2.3, "In37–O130": 2.31, "Zn49–O61": 2.07, "Zn49–O202": 2.09, "Zn51–O92": 2.12, "Zn58–O83": 2.18}, "broken_bonds_angstrom": {"Ga6–O201": 2.95, "Ga9–O221": 2.78, "Ga12–O111": 3.34, "In29–O115": 2.63, "In32–O237": 2.9, "In36–O130": 2.61, "Zn49–O100": 3.0, "Zn49–O178": 3.02, "Zn51–O122": 2.99, "Zn54–O61": 2.54}, "largest_move_of_a_host_atom_angstrom": {"within 5 Å": 0.76, "beyond": 0.98}, "included_correction_for_periodic_images_eV": 0.28}], "passivated_in_HSE06": [{"charge": "+4", "net_spin_moment_mu_B": 0, "atoms": [{"atom": "H246", "bonds_angstrom": {"O196": 0.966}, "iao_charge": 0.37}, {"atom": "H247", "bonds_angstrom": {"O242": 0.99}, "iao_charge": 0.38}, {"atom": "Zn46", "bonds_angstrom": {"O78": 1.989, "O73": 2.005, "O221": 2.018, "O111": 2.105}, "bond_angles_degrees": [85.3, 90.9, 104.7, 105.3, 121.3, 133.2], "iao_charge": 1.51, "iao_charge_in_the_clean_stack": 1.52}, {"atom": "Zn58", "bonds_angstrom": {"O78": 1.977, "O188": 2.031, "O83": 2.136, "O70": 2.149, "O221": 2.268}, "iao_charge": 1.51, "iao_charge_in_the_clean_stack": 1.5}, {"atom": "In33", "bonds_angstrom": {"O125": 2.051, "O232": 2.101, "O218": 2.112, "O111": 2.172, "O115": 2.176}, "iao_charge": 1.23, "iao_charge_in_the_clean_stack": 1.21}, {"atom": "In27", "bonds_angstrom": {"O231": 2.127, "O89": 2.163, "O232": 2.192, "O225": 2.204, "O121": 2.26, "O221": 2.274}, "iao_charge": 1.18, "iao_charge_in_the_clean_stack": 1.17}, {"atom": "Ga4", "bonds_angstrom": {"O237": 1.813, "O121": 1.817, "O74": 1.84, "O234": 1.913}, "bond_angles_degrees": [90.9, 99.3, 103.0, 112.3, 120.2, 129.2], "iao_charge": 1.07, "iao_charge_in_the_clean_stack": 1.07}, {"atom": "O79", "bonds_angstrom": {"Ga9": 1.838, "In32": 2.049, "In26": 2.125}, "bond_angles_degrees": [98.2, 117.6, 143.6], "iao_charge": -0.8, "iao_charge_in_the_clean_stack": -0.79}], "distances_across_the_defect_angstrom": {"Zn46–Zn58": 2.78, "Zn46–In33": 3.49, "Zn46–In27": 3.58, "In33–In27": 3.62, "Zn58–In27": 3.84, "Zn58–In33": 5.29}, "new_bonds_angstrom": {"Ga9–O231": 1.93, "Ga10–O218": 2.21, "Ga18–O207": 2.09, "In26–O234": 2.36, "In28–O127": 2.23, "In32–O65": 2.24, "In37–O130": 2.31, "Zn46–O73": 2.0, "Zn46–O78": 1.99, "Zn46–O111": 2.11, "Zn46–O221": 2.02, "Zn48–O114": 2.17, "Zn49–O61": 2.01, "Zn51–O92": 2.12, "Zn52–O179": 2.24, "Zn58–O70": 2.15, "Zn58–O83": 2.14, "Zn58–O188": 2.03, "O196–H246": 0.97, "O242–H247": 0.99}, "broken_bonds_angstrom": {"Ga4–O79": 2.79, "Ga6–O201": 2.91, "Ga9–O221": 2.87, "Ga12–O111": 3.68, "Ga17–O114": 2.58, "In28–O196": 3.5, "In28–O207": 2.77, "In32–O237": 3.09, "Zn46–O69": 3.19, "Zn46–O227": 4.06, "Zn46–O242": 3.04, "Zn48–O231": 3.15, "Zn49–O100": 3.14, "Zn49–O178": 3.04, "Zn50–O78": 2.62, "Zn51–O122": 3.11, "Zn54–O61": 2.62, "Zn58–O73": 3.41}, "largest_move_of_a_host_atom_angstrom": {"within 5 Å": 1.98, "beyond": 0.77}, "included_correction_for_periodic_images_eV": 1.22, "near_atoms_angstrom": {"In33": [0.78, -1.04, -0.41], "O232": [-1.24, -0.49, -0.48], "O218": [1.69, 0.56, -1.45], "O111": [2.17, -0.27, 1.07], "In27": [-2.19, -0.22, 1.48], "Zn44": [-1.98, 1.08, -1.41], "O125": [0.17, -2.5, 0.89], "Zn46": [1.09, 0.63, 2.64], "O89": [-2.51, 1.82, 0.84], "O221": [-0.88, 0.77, 3.05], "O134": [-0.74, 1.7, -2.69], "Zn47": [-2.46, -2.05, -1.03], "O115": [1.87, -2.28, -1.83], "H247": [2.03, 2.79, 0.54], "O242": [2.86, 2.41, 0.92], "O78": [1.18, -1.16, 3.51], "O225": [-3.7, -1.4, 0.38], "O231": [-2.33, -1.63, 3.07], "O211": [-0.34, -0.91, -4.32], "Zn43": [-1.17, 0.75, -4.33], "O73": [1.97, 1.89, 3.92], "Zn58": [-0.24, -0.58, 4.76], "O121": [-3.95, 0.52, 2.69], "O81": [-0.15, -3.41, -3.75], "O74": [4.99, 0.39, 0.82], "O234": [4.0, -0.11, 3.54], "Ga9": [-3.11, -0.45, 4.39], "Si156": [-0.8, -2.32, -4.81], "Ga4": [-5.49, -0.4, 2.4], "H246": [1.95, 0.5, 5.78], "O237": [5.21, -2.19, 2.41], "O188": [-1.95, -1.0, 5.77], "O70": [0.49, -2.12, 6.07], "O83": [0.01, 0.71, 6.45], "O196": [2.41, -0.01, 6.45], "O79": [-4.73, -1.05, 5.0], "In26": [4.42, -0.43, 5.85], "In32": [-4.97, -3.07, 5.26]}}, {"charge": "+2", "net_spin_moment_mu_B": 0, "atoms": [{"atom": "H246", "bonds_angstrom": {"O232": 0.992}, "iao_charge": 0.37}, {"atom": "H247", "bonds_angstrom": {"Zn46": 1.698, "In33": 1.932}, "bond_angles_degrees": [130.4], "iao_charge": -0.36}, {"atom": "Zn46", "bonds_angstrom": {"H247": 1.698, "O242": 1.948, "O69": 2.004, "O227": 2.034}, "bond_angles_degrees": [93.2, 103.9, 104.5, 110.8, 113.9, 129.0], "iao_charge": 1.5, "iao_charge_in_the_clean_stack": 1.52}, {"atom": "Zn58", "bonds_angstrom": {"O78": 1.955, "O221": 1.963, "O73": 2.01, "O83": 2.229}, "bond_angles_degrees": [93.8, 97.5, 109.5, 111.4, 113.7, 129.9], "iao_charge": 1.52, "iao_charge_in_the_clean_stack": 1.5}, {"atom": "In33", "bonds_angstrom": {"H247": 1.932, "O218": 2.079, "O125": 2.123, "O111": 2.203, "O232": 2.228, "O115": 2.257}, "iao_charge": 1.09, "iao_charge_in_the_clean_stack": 1.21}, {"atom": "In27", "bonds_angstrom": {"O89": 2.047, "O231": 2.14, "O225": 2.149, "O121": 2.19, "O221": 2.274}, "iao_charge": 1.18, "iao_charge_in_the_clean_stack": 1.17}, {"atom": "Ga13", "bonds_angstrom": {"O224": 1.875, "O100": 1.893, "O102": 1.921, "O121": 1.953, "O74": 2.059}, "iao_charge": 1.1, "iao_charge_in_the_clean_stack": 1.07}, {"atom": "O89", "bonds_angstrom": {"Zn44": 1.934, "In27": 2.047, "In40": 2.134}, "bond_angles_degrees": [101.9, 121.0, 136.2], "iao_charge": -0.99, "iao_charge_in_the_clean_stack": -0.88}], "distances_across_the_defect_angstrom": {"Zn46–In33": 3.3, "In33–In27": 3.37, "Zn46–Zn58": 3.58, "Zn58–In27": 3.85, "Zn46–In27": 4.0, "Zn58–In33": 4.66}, "new_bonds_angstrom": {"Ga9–O231": 2.05, "In32–O65": 2.2, "In33–H247": 1.93, "In37–O130": 2.33, "In40–O224": 2.25, "Zn44–O89": 1.93, "Zn46–H247": 1.7, "Zn49–O61": 2.03, "Zn49–O202": 2.12, "Zn54–O108": 1.94, "Zn58–O83": 2.23, "O232–H246": 0.99}, "broken_bonds_angstrom": {"Ga13–O89": 3.31, "In27–O232": 3.34, "In32–O237": 3.2, "Zn49–O100": 3.09, "Zn49–O178": 2.92, "Zn54–O61": 3.6, "Zn54–O224": 3.59}, "largest_move_of_a_host_atom_angstrom": {"within 5 Å": 1.08, "beyond": 1.2}, "localised_orbitals": [{"eV": -0.43, "spin": "both", "filling": 1.0, "share_on_the_near_atoms": 0.72, "largest_shares": {"O89": 0.25, "H247": 0.22, "O133": 0.07, "Zn46": 0.05}}], "included_correction_for_periodic_images_eV": 0.25}], "hydrogen's_vibrations_in_r²SCAN": {"charge": "+4", "stretches_with_only_that_bond's_atoms_moving_per_cm": [{"bond": "O242–H247", "length_angstrom": 0.995, "with_H": {"harmonic": 3140, "anharmonic_fundamental": 2765}, "with_D": {"harmonic": 2286, "anharmonic_fundamental": 2092}}], "harmonic_modes_of_its_H_with_all_other_atoms_held_per_cm": [652, 907, 1020, 1113, 3045, 3530], "their_zero_point_energy_eV": {"H": 0.636, "D": 0.45}}, "higher_forms_with_the_passivant": {"charge +4": {"r²SCAN": [{"eV_higher": 0.16, "net_spin_moment_mu_B": 0, "new_bonds_angstrom": {"Ga9–O231": 1.95, "Ga10–O218": 2.26, "In31–O74": 2.3, "Zn46–O73": 1.98, "Zn46–O78": 2.09, "Zn46–O111": 2.06, "Zn46–O221": 2.01, "Zn48–O114": 1.99, "Zn49–O61": 2.05, "Zn49–O202": 2.13, "Zn51–O92": 2.07, "Zn52–O179": 2.26, "Zn58–O83": 2.05, "Zn58–O188": 2.02, "O78–H246": 0.97, "O242–H247": 1.0}, "broken_bonds_angstrom": {"Ga6–O201": 2.93, "Ga9–O221": 2.85, "Ga12–O111": 3.87, "Ga13–O74": 3.44, "Ga17–O114": 2.7, "Ga20–O242": 3.07, "In24–O114": 2.58, "In29–O119": 3.2, "In30–O202": 2.69, "In31–O78": 2.79, "Zn46–O69": 2.89, "Zn46–O227": 3.74, "Zn46–O242": 2.71, "Zn48–O231": 3.28, "Zn49–O100": 3.33, "Zn49–O178": 2.95, "Zn50–O78": 2.92, "Zn51–O122": 3.3, "Zn58–O73": 3.35}}, {"eV_higher": 0.72, "net_spin_moment_mu_B": 0, "new_bonds_angstrom": {"Ga9–O231": 2.02, "In32–O65": 2.24, "Zn46–O189": 2.14, "Zn49–O61": 2.05, "Zn49–O202": 2.06, "Zn51–O92": 2.1, "Zn52–O179": 2.25, "Zn58–O83": 2.02, "O111–H247": 0.98, "O221–H246": 0.97}, "broken_bonds_angstrom": {"Ga6–O201": 2.81, "Ga9–O221": 2.97, "Ga12–O111": 3.45, "Ga20–O242": 2.71, "In32–O237": 3.04, "In36–O130": 2.62, "Zn49–O100": 3.12, "Zn49–O178": 2.97, "Zn50–O78": 2.88, "Zn51–O122": 3.06, "Zn54–O61": 2.58}}, {"eV_higher": 0.81, "net_spin_moment_mu_B": 0, "new_bonds_angstrom": {"Ga9–O231": 1.95, "In26–O234": 2.47, "Zn46–O78": 1.98, "Zn46–O111": 1.98, "Zn46–O221": 1.94, "Zn48–O114": 2.12, "Zn49–O61": 2.03, "Zn49–O202": 2.1, "Zn51–O92": 2.08, "Zn52–O179": 2.24, "Zn58–O70": 2.13, "Zn58–O83": 2.18, "Zn58–O188": 2.03, "O73–H246": 0.98, "O242–H247": 0.99}, "broken_bonds_angstrom": {"Ga6–O201": 2.87, "Ga9–O221": 2.81, "Ga12–O111": 3.75, "Ga13–O74": 3.36, "Ga17–O114": 2.38, "Ga20–O242": 3.0, "In29–O119": 3.19, "In30–O202": 2.64, "Zn46–O69": 3.1, "Zn46–O227": 3.9, "Zn46–O242": 2.92, "Zn48–O231": 3.19, "Zn49–O100": 3.33, "Zn49–O178": 3.04, "Zn50–O78": 2.65, "Zn51–O122": 3.28, "Zn54–O61": 2.52, "Zn58–O73": 3.32}}, {"eV_higher": 0.84, "net_spin_moment_mu_B": 0, "new_bonds_angstrom": {"Ga9–O231": 1.92, "In27–O125": 2.31, "In38–O115": 2.37, "Zn46–O73": 2.06, "Zn46–O221": 2.23, "Zn49–O61": 2.05, "Zn49–O202": 2.02, "Zn58–O83": 2.02, "O89–H247": 0.97, "O232–H246": 1.01}, "broken_bonds_angstrom": {"Ga9–O121": 2.71, "Ga9–O221": 3.24, "Ga12–O111": 2.87, "Ga13–O74": 2.94, "Ga13–O89": 3.78, "Ga20–O242": 2.92, "In27–O232": 3.39, "In29–O115": 2.98, "In34–O103": 2.75, "In36–O130": 2.73, "Zn46–O227": 2.93, "Zn48–O231": 2.33, "Zn49–O100": 3.25, "Zn49–O178": 3.05, "Zn50–O78": 2.45}}, {"eV_higher": 0.94, "net_spin_moment_mu_B": 0, "new_bonds_angstrom": {"Ga9–O231": 2.03, "In26–O234": 2.45, "Zn46–O189": 2.24, "Zn48–O70": 2.02, "Zn49–O61": 2.05, "Zn49–O202": 2.08, "Zn51–O92": 2.12, "Zn52–O179": 2.18, "Zn58–O83": 2.21, "O111–H246": 1.0, "O125–H247": 0.96}, "broken_bonds_angstrom": {"Ga6–O201": 2.78, "Ga9–O221": 2.75, "Ga12–O111": 3.42, "Ga13–O74": 2.67, "Ga20–O242": 2.75, "In32–O237": 3.04, "In36–O130": 2.74, "Zn48–O125": 2.97, "Zn49–O100": 3.11, "Zn49–O178": 2.97, "Zn50–O78": 3.16, "Zn51–O122": 2.9, "Zn52–O64": 2.49}}, {"eV_higher": 1.52, "net_spin_moment_mu_B": 0, "new_bonds_angstrom": {"Ga9–O231": 2.09, "In26–O234": 2.41, "In32–O65": 2.24, "Zn46–O189": 2.2, "Zn48–O70": 2.09, "Zn49–O61": 2.02, "Zn49–O202": 2.11, "Zn51–O92": 2.12, "Zn52–O179": 2.18, "Zn53–O123": 2.19, "Zn58–O83": 2.11, "O73–H247": 1.0, "O125–H246": 0.97}, "broken_bonds_angstrom": {"Ga6–O201": 2.82, "Ga9–O221": 2.68, "Ga12–O111": 3.32, "In32–O237": 3.15, "In36–O130": 2.8, "Zn48–O125": 2.85, "Zn49–O100": 2.94, "Zn49–O178": 3.0, "Zn50–O78": 2.56, "Zn51–O122": 2.87, "Zn52–O64": 2.44, "Zn53–O83": 2.31, "Zn54–O61": 2.65}}]}, "charge +2": {"HSE06": [{"eV_higher": 0.21, "net_spin_moment_mu_B": 0, "new_bonds_angstrom": {"Ga9–O231": 2.02, "In33–H247": 1.94, "In37–O130": 2.31, "Zn44–O89": 1.97, "Zn46–H247": 1.73, "Zn49–O61": 2.11, "Zn49–O202": 2.08, "Zn58–O83": 2.18, "O232–H246": 0.99}, "broken_bonds_angstrom": {"Ga13–O89": 3.07, "In27–O232": 3.33, "In36–O130": 2.68, "Zn45–O225": 3.01, "Zn49–O100": 3.12, "Zn49–O178": 2.91}}], "r²SCAN": [{"eV_higher": 0.17, "net_spin_moment_mu_B": 0, "new_bonds_angstrom": {"Ga9–O231": 2.03, "In33–H247": 1.94, "Zn46–H247": 1.7, "Zn49–O61": 2.09, "Zn49–O202": 2.1, "Zn58–O83": 2.15, "O232–H246": 1.0}, "broken_bonds_angstrom": {"Ga13–O89": 2.98, "Ga20–O242": 2.73, "In27–O232": 3.28, "Zn45–O225": 2.84, "Zn49–O100": 3.09, "Zn49–O178": 2.89}}, {"eV_higher": 0.2, "net_spin_moment_mu_B": 0, "new_bonds_angstrom": {"Ga9–O231": 2.01, "In27–O125": 2.44, "In33–H247": 1.92, "In38–O115": 2.44, "Zn46–H247": 1.68, "Zn49–O61": 2.06, "Zn49–O202": 2.1, "Zn58–O83": 2.15, "O232–H246": 1.0}, "broken_bonds_angstrom": {"Ga13–O89": 2.98, "Ga20–O242": 2.77, "In27–O232": 3.22, "In29–O115": 3.0, "Zn49–O100": 3.12, "Zn49–O178": 2.88, "Zn54–O61": 2.71}}, {"eV_higher": 0.27, "net_spin_moment_mu_B": 0, "new_bonds_angstrom": {"Ga9–O231": 2.07, "In27–H247": 1.93, "In32–O65": 2.21, "In33–H247": 1.88, "In40–O224": 2.27, "Zn49–O61": 2.03, "Zn49–O202": 2.14, "Zn54–O108": 1.95, "Zn58–O83": 2.21, "O232–H246": 1.0}, "broken_bonds_angstrom": {"Ga12–O111": 2.64, "Ga13–O89": 2.76, "Ga20–O242": 2.68, "In27–O232": 3.27, "In32–O237": 3.25, "Zn49–O100": 3.05, "Zn49–O178": 2.88, "Zn54–O61": 3.59, "Zn54–O224": 3.45}}, {"eV_higher": 0.84, "net_spin_moment_mu_B": 0, "new_bonds_angstrom": {"Ga9–O231": 1.96, "In27–O125": 2.34, "In38–O115": 2.33, "Zn49–O61": 2.05, "Zn49–O202": 2.08, "Zn58–O83": 2.16, "O89–H247": 1.0, "O232–H246": 0.99}, "broken_bonds_angstrom": {"Ga9–O221": 2.58, "Ga13–O89": 3.25, "Ga20–O242": 2.81, "In27–O232": 3.29, "In29–O115": 2.94, "Zn45–O225": 2.68, "Zn48–O231": 2.31, "Zn49–O100": 3.14, "Zn49–O178": 2.93, "Zn50–O78": 2.43, "Zn54–O61": 2.67}}]}}, "charges_tried_and_not_held_with_the_passivant": {"HSE06": {"+3": "an electron lay in the stack's own empty states, wholly or in part"}, "r²SCAN": {"+3": "an electron lay in the stack's own empty states, wholly or in part", "+1": "an electron lay in the stack's own empty states, wholly or in part", "0": "an electron lay in the stack's own empty states, wholly or in part"}}, "run_times": ["r²SCAN relaxation in our DFT code, 83 runs (244 to 246 atoms): 71 to 1,234 s each on 16 vCPUs (AMD EPYC, Intel Xeon, Intel Xeon 6975P-C).", "search of the defect's forms with the learned potential PET-MAD, 6 runs (244 to 246 atoms): 228 to 546 s each on 16 vCPUs (AMD EPYC, Intel Xeon).", "r²SCAN single point with a search for lower states in our DFT code, 10 runs (244 to 246 atoms): 119 to 280 s each on 16 vCPUs (AMD EPYC, Intel Xeon).", "r²SCAN rough single points on the proposed forms in our DFT code, 15 runs (244 to 246 atoms): 53 to 236 s each on 16 vCPUs (AMD EPYC, AMD EPYC 9755, Intel Xeon, Intel Xeon 6975P-C).", "relaxations with a learned potential, and not DFT, 14 runs (244 to 246 atoms): 9 to 19 s each on one shared H100.", "HSE06 relaxation in our DFT code, 6 runs (245 to 246 atoms): 16 to 69 s each on one H200.", "HSE06 single point with a search for lower states in our DFT code, 4 runs (244 to 246 atoms): 33 to 39 s each on one H200.", "HSE06 relaxation in our DFT code, 9 runs (244 to 246 atoms): 340 to 2,916 s each on 16 vCPUs (AMD EPYC, Intel Xeon).", "HSE06 single point with a search for lower states in our DFT code, 2 runs (246 atoms): 917 to 1,207 s each on 32 vCPUs (AMD EPYC, Intel Xeon).", "HISS single point with a search for lower states in our DFT code, 3 runs (244 to 245 atoms): 52 to 64 s each on one H200.", "TASK single point with a search for lower states in our DFT code, 5 runs (244 to 246 atoms): 119 to 165 s each on 16 vCPUs (AMD EPYC).", "HISS single point with a search for lower states in our DFT code, 2 runs (246 atoms): 624 to 1,164 s each on 32 vCPUs (AMD EPYC, Intel Xeon).", "r²SCAN displacements of hydrogen in our DFT code (246 atoms): 606 s on 16 vCPUs (AMD EPYC).", "HSE06 relaxation in our DFT code (246 atoms): 61 s on one H100.", "HSE06 single point with a search for lower states in our DFT code (246 atoms): 37 s on one H100."]}